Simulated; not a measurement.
{"formula": "AgGaOS", "space_group": "P2_1/c", "property": "second-order optical susceptibility", "method": {"name": "the symmetry of the structure as r²SCAN relaxed it, within 0.03 Å", "program": "dft", "known_error": "It is exact for that structure, but the relaxation can lose a weak distortion, and can't find one that the starting structure's symmetry forbids."}, "notes": ["The remaining notes are on the crystal's structure and ground state.", "r²SCAN puts Cu's and Ag's filled d levels too high, so such a compound's gap is typically 0.6 to 1.1 eV too narrow, and can close."], "caution": "The crystal's structure or ground state is in some doubt; see the notes after the results.", "structure": {"cell": {"a": 9.218, "b": 5.508, "c": 5.834, "beta": 98.09}, "sites": [["Ag", "4e", 0.0398, 0.2183, 0.3365], ["Ga", "4e", 0.3992, 0.0887, 0.3128], ["O", "4e", 0.4578, 0.1626, 0.6294], ["S", "4e", 0.1906, 0.5384, 0.6181]], "relaxed_in": "r²SCAN", "starting_structure": "a calculated one from the Open Quantum Materials Database"}, "values": {"powder_d_pm_per_V": 0.0, "largest_d_with_pump_and_harmonic_polarised_alike_pm_per_V": 0.0}, "ground_state": {"method": "r²SCAN", "program": "dft", "energy_above_hull_meV_per_atom": 103, "magnetic_order": "none"}, "notes_on_the_results": {"notes": ["It is zero, since the crystal has an inversion centre.", "The remaining notes are on the crystal's structure and ground state.", "The crystal's relaxation began in space group P2_1 with 16 atoms in the primitive cell, and ended within 0.03 Å of the higher symmetry of space group P2_1/c.", "Started from a learned potential's guess instead, DFT relaxes the crystal into another form, with space group P2_1/c and 18.66 Å³ per atom, which is 7 meV per atom lower, and which the energy above the hull doesn't count."]}}